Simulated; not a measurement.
{"formula": "CaCuF4", "space_group": "Cmc2_1", "property": "magnetic ordering temperature, exchange couplings and magnons", "method": {"name": "r²SCAN+U (U = 3 eV on Cu) fit to collinear orders' energies, with a classical Monte Carlo", "program": "The DFT code and UppASD 6.0.2", "known_error": "Our tests had too few crystals with such spins to give its error."}, "notes": ["The couplings are from the energies of collinear orders, with the relaxed crystal held. 14 runs were made, in cells of up to 24 atoms. The k-meshes have 30 to 60 points.", "The Curie–Weiss temperature is much rougher than an ordering temperature, and can have the wrong sign where couplings compete.", "With the same couplings, quantum spins S would have mean-field and Curie–Weiss temperatures (S + 1)/S times as large as these classical ones.", "With a U the couplings and magnons may still be too strong. Classical spins order too low, which can hide that in the temperature.", "The remaining notes are on the crystal's structure and ground state.", "In our tests on five chlorides and bromides, the gap in r²SCAN with a U was up to 1.5 eV too narrow. We have tested no fluoride, whose gap may be several eV too narrow.", "r²SCAN+U can choose the wrong magnetic order, or give one to a crystal that really has none."], "caution": "Some of these results are doubtful; see the notes after them.", "structure": {"cell": {"a": 3.797, "b": 15.123, "c": 5.372}, "sites": [["Ca", "4a", 0, 0.1702, 0], ["Cu", "4a", 0, 0.4147, 0.0553], ["F", "4a", 0, 0.102, 0.5885], ["F", "4a", 0, 0.2824, 0.285], ["F", "4a", 0, 0.3468, 0.7593], ["F", "4a", 0, 0.4574, 0.3871]], "relaxed_in": "r²SCAN+U (U = 3 eV on Cu)", "starting_structure": "a calculated one from the Open Quantum Materials Database"}, "values": {"neel_temperature_K": null}, "ground_state": {"method": "r²SCAN+U", "program": "dft", "energy_above_hull_meV_per_atom": 90, "magnetic_order": "antiferromagnetic"}, "notes_on_the_results": {"notes": ["Without a U, this fit gave KCuF₃ five times its measured temperature, so with spins on Cu none of the figures below is given as a value.", "They are fitted to E = −Σ J e·e over pairs of unit vectors, so a positive J favours parallel spins. There are 6 couplings, out to 6.6 Å, which take in those of longer bonds. Of the couplings, 2 are too small to tell from none, and taken as none. The fit misses the energies by 0.01 meV per spin, where those energies span 22 meV per spin. The spins are Cu 1.0 μB, by the orders' net moments.", "The chief couplings in meV, each with the first atom's number of such neighbours and how their spins lie: Cu–Cu +0.7 (2 at 3.72 Å, parallel), −10.4 (2 at 3.80 Å, opposed), −0.02 (4 at 5.32 Å, opposed), +0.02 (2 at 5.37 Å, parallel).", "All of one atom's couplings add up to: Cu +22.3 meV. In such a sum each counts as positive where it favours this order. In the model, parallel spins lie 21 meV per spin above this order, with the structure held.", "In the model this order is stable against every small turn, so no spiral, canting or other order lies lower.", "In a classical Monte Carlo (UppASD) it orders at 20 K, against 86 K in mean field. In one direction its order has next to no stiffness, since its layers or chains are hardly coupled or since couplings cancel, and a lone layer or chain of such spins never quite orders. So the Monte Carlo's figure is only an estimate: the temperature at which the order spreads across the finite sample that was simulated, or across one of its layers. Whether and where the real crystal orders would depend on its anisotropy and on quantum fluctuations, which are left out. The Curie–Weiss temperature is −75 K for these classical spins.", "Magnons, by UppASD's linear spin-wave theory without anisotropy: their band is 47 meV wide, and long waves travel at 24 km/s in the fastest direction. The long waves' speed in the slowest direction couldn't be settled.", "The remaining notes are on the crystal's structure and ground state.", "The crystal lies 90 meV per atom above another structure of this formula, a measured one (COD 1534090) in space group I4/mcm."]}, "run_times": {"this_property": ["r²SCAN+U single point, 10 runs (spin-polarised): from 19 s (12 atoms, 60 k-points) to 87 s (24 atoms, 48 k-points) on 4 vCPUs (Intel Xeon), summing to 8.5 min.", "r²SCAN+U single point, 4 runs (24 atoms, spin-polarised): from 7 s (48 k-points) to 22 s (30 k-points) on 16 vCPUs, summing to 52 s.", "UppASD, classical Heisenberg Monte Carlo temperature scan with the model's ground state and spin waves (4 spins and 20 couplings per cell, supercells of some thousands of spins): 31 s on 16 vCPUs (AMD EPYC).", "Together these used 56 vCPU-minutes."]}}